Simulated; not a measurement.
{"formula": "Ba2CaO3", "space_group": "P-3m1", "property": "Seebeck coefficient against doping and temperature", "of": {"carriers": "electrons"}, "method": {"name": "Boltzmann equation at a constant relaxation time, on r²SCAN's bands with spin–orbit coupling", "program": "The DFT code and BoltzTraP2 26.3.1", "known_error": "In our only tests with gaps over 1 eV in r²SCAN, on three oxides and TiCoSb, whose gaps reach 2.2 eV, it fell short of all 14 measured coefficients, typically by a third. Our checks add no k-points between the lines that a note describes, so a value can occasionally be off by several times what they show, above all where many bands cross near an edge, as in a supercell."}, "notes": ["Each mass is that of one parabolic band with as many electrons and the same conductivity or Seebeck coefficient.", "The values without an axis are for grains of all orientations side by side.", "While one sign of carrier conducts, the coefficient depends on how the relaxation time changes with energy, and not on its length. The second set of values has scattering in proportion to the density of states, which in doped crystals missed measurements by more, nearly always falling short, and sometimes had the wrong sign.", "The highest power factor is sought among the dopings of 10¹⁷ to 10²¹ per cm³ that give the coefficient the carriers' own sign, and leave the Fermi level within 0.5 eV of the gap.", "Doping only moves the Fermi level in the static crystal's bands, which is crude at 10²¹ per cm³. Phonon drag and polarons are left out, and whether the crystal can be so doped or so heated isn't calculated.", "The remaining notes are on the crystal's structure and ground state.", "The gap in r²SCAN is typically 20 to 30% too narrow, by our tests."], "structure": {"cell": {"a": 3.728, "c": 9.281}, "sites": [["Ba", "2d", "1/3", "2/3", 0.3205], ["Ca", "1a", 0, 0, 0], ["O", "1b", 0, 0, 0.5], ["O", "2d", "1/3", "2/3", 0.8585]], "relaxed_in": "r²SCAN", "starting_structure": "a calculated one from the Open Quantum Materials Database"}, "values": {"net_doping_per_cm3": [1e+18, 1e+19, 1e+20, 1e+21], "seebeck_coefficient_microvolt_per_K": {"300 K": [-523, -326, -146, -38], "600 K": [-613, -416, -224, -73], "900 K": [-665, -467, -272, -102]}, "seebeck_coefficient_with_scattering_by_density_of_states_microvolt_per_K": {"300 K": [-478, -283, -110, -22], "600 K": [-567, -369, -181, -44], "900 K": [-618, -420, -227, -68]}, "seebeck_coefficient_by_axis_microvolt_per_K": {"a": {"300 K": [-523, -327, -146, -40], "600 K": [-615, -417, -226, -77], "900 K": [-669, -471, -277, -109]}, "c": {"300 K": [-522, -325, -144, -33], "600 K": [-609, -411, -219, -60], "900 K": [-655, -457, -261, -81]}}, "conductivity_over_relaxation_time_1e18_per_ohm_m_s": {"300 K": [0.052, 0.52, 5.1, 48], "600 K": [0.051, 0.51, 5.0, 48], "900 K": [0.05, 0.5, 4.9, 46]}, "conductivity_over_relaxation_time_by_axis_1e18_per_ohm_m_s": {"a": {"300 K": [0.056, 0.56, 5.5, 54], "600 K": [0.055, 0.55, 5.5, 53], "900 K": [0.054, 0.54, 5.4, 53]}, "c": {"300 K": [0.044, 0.44, 4.3, 38], "600 K": [0.042, 0.42, 4.2, 36], "900 K": [0.04, 0.4, 3.9, 33]}}, "fermi_level_above_the_conduction_band_bottom_eV": {"300 K": [-0.09, -0.03, 0.05, 0.28], "600 K": [-0.24, -0.12, 0.02, 0.27], "900 K": [-0.41, -0.23, -0.04, 0.25]}, "conductivity_mass_in_electron_masses": {"300 K": [0.54, 0.54, 0.55, 0.58], "600 K": [0.55, 0.55, 0.56, 0.59], "900 K": [0.57, 0.57, 0.57, 0.61]}, "seebeck_mass_in_electron_masses": {"300 K": [1.3, 1.3, 1.3, 1.3], "600 K": [1.3, 1.3, 1.3, 1.3], "900 K": [1.3, 1.3, 1.3, 1.2]}, "highest_power_factor_over_relaxation_time_1e10_W_per_m_K2_s": {"300 K": 11, "600 K": 30, "900 K": 52}, "doping_at_that_power_factor_per_cm3": {"300 K": 1e+20, "600 K": 3e+20, "900 K": 5e+20}, "seebeck_coefficient_at_that_power_factor_microvolt_per_K": {"300 K": -130, "600 K": -136, "900 K": -145}, "gap_of_these_bands_eV": 2.69}, "ground_state": {"method": "r²SCAN", "program": "dft", "energy_above_hull_meV_per_atom": 89, "magnetic_order": "none"}, "notes_on_the_results": {"notes": ["The bands have a gap of 2.69 eV, against a gap of 2.71 eV without spin–orbit coupling.", "Within 0.3 eV of their bottom, the conduction bands have minima at M (3 valleys). Valleys with a barrier of under 15 meV between them count as one. Where two bands cross, the interpolation can make the crossing look like a valley.", "The sums count the calculated bands' states within 1.2 eV of the band edges, with BoltzTraP2's limit on the Fermi function's argument (fd._FD_XMAX) set to 60. For the second set, our script finds the mean squared velocity at each energy in bins of 0.005 meV, on up to eight randomly shifted k-meshes.", "BoltzTraP2 interpolated the bands from 479 k-points that symmetry leaves distinct, and misses further points near the edges by about 1 meV. The crystal's lattice planes lie up to 9.3 Å apart, so each k-point near a band edge was put on a line of 16 across the zone, at right angles to those planes. As a check, the sums were repeated with lines of half as many, and with a Fourier series that is smoother from one line to the next, each time with other random shifts. That changes the given tables of Seebeck coefficients and conductivities by 1% or less, with a coefficient's size taken as at least 86 μV/K and at most 500."]}, "run_times": {"this_property": ["r²SCAN+SOC single point with band energies, 2 runs (6 atoms, 72 k-points): 8 s (bands at 50 k-points) and 11 s (bands at 124 k-points) on 16 vCPUs (AMD EPYC).", "r²SCAN+SOC single point with band energies (6 atoms, 72 k-points, bands at 34 k-points): 13 s on 4 vCPUs (AMD EPYC).", "r²SCAN+SOC single point with band energies, 2 runs (6 atoms, 72 k-points): 47 s (bands at 157 k-points) and 48 s (bands at 156 k-points) on 4 vCPUs (Intel Xeon).", "BoltzTraP2, band interpolation and Boltzmann transport, 3 runs (6 atoms, 9 bands): from 12 s to 19 s (both of those: 479 irreducible k-points) on 4 vCPUs (AMD EPYC), summing to 45 s.", "BoltzTraP2, band interpolation and search for valleys (6 atoms, 9 bands, 172 irreducible k-points): 3 s on 4 vCPUs (AMD EPYC).", "Together these used 15 vCPU-minutes."]}}